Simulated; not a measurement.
{"property": "adsorption energy", "adsorbate": "H2O", "adsorbate_name": "water", "adsorbate_formula": "H2O", "surface": "bare Mo(110)", "series": ["Adsorption of the hydrides of C, N, O and F on bare Mo(110), changing the element", "Adsorption of the hydrides of group 16 on bare Mo(110), changing the element", "Adsorption of water and the alcohols, ROH, on bare Mo(110), changing the group R", "Adsorption of oxidants on bare Mo(110), changing the oxidant", "Adsorption of H2O on the close-packed faces of bare metals, changing the metal", "Adsorption of H2O on the metals, nitrides and oxides that meet in selective deposition, changing the surface"], "definition": "The energy of the slab with one adsorbate, less those of the relaxed clean slab and the free adsorbate, so that a negative one means binding. It has no zero-point, thermal or spin–orbit term.", "method": "Plane-wave PAW DFT, with a dipole correction and Gaussian smearing of 0.2 eV, extrapolated to none. r²SCAN+rVV10 relaxed the slabs at a cutoff of 570 eV with a Γ-centred 3×3 mesh. rev-vdW-DF2, vdW-DF2 and RPBE each relaxed the lowest structure and its references again, with no search of its own (so a looser form may be lower in it) and with the slab scaled to its own lattice, at 510 eV (570 for vdW-DF2). The free adsorbate is in a box, at Γ with 0.01 eV of smearing. The DFT code's cutoffs are the middle of a smooth edge, and its single points have its search for lower electronic states. The slab's runs have no spin.", "slab": "The slab was cut from the bulk crystal, with 4 atomic layers. The lowest 2 are held at the bulk's places. Its cell has 64 Mo, and one adsorbate on one side, which is 0.89 per nm².", "search": "The learned potential PET-MAD with D3 and another learned potential proposed poses from 208 starts and 36 further moves. DFT took a few steps in 10 trials, and went on to relax 4. The search was for the whole molecule, and didn't look for its reactions, whose products may lie much lower. Starts were put in contact, so a barrier may lie between the gas and a structure here.", "known_errors": "Against 16 measured energies of NH₃ and small organic molecules on Cu, Ag, Au and Pt, r²SCAN+rVV10 failed our check. It missed them by 0.22 eV on average (31% of their mean), always binding too strongly, and changes between like cases by 0.22 eV (42%). The other methods' errors in the energies were 11% in rev-vdW-DF2, 34% in vdW-DF2 and 55% in RPBE (4 cases). Against the RPA on its own structures, on Cu, Ru, Mo and TiN, r²SCAN+rVV10 bound molecules more strongly by 0.42 eV on average (44%, in 38 cases), and atoms and radicals by 0.45 eV (12%, in 17). rev-vdW-DF2 did so by 21% and 13%. In 70 random cases, two searches that were at least as thorough as this one differed by over 0.05 eV in five (by up to 1.2 eV, or about 50%), and in a sixth only one of them found a minimum with the molecule whole. So a lower structure is missed in a few per cent or more. In 25 cases, 1.3 to 2 times the area moved the energy by 0.02 eV on average (1%), and 0.19 at most. On ten metallic faces two more held layers moved CO's and O's energies by 0.06 eV on average (2%), and by 0.13 at most.", "adsorption_energy_eV": {"r²SCAN+rVV10": -0.8, "rev-vdW-DF2": -0.68, "vdW-DF2": -0.52, "RPBE": -0.31}, "agreement": "The 4 functionals agree on the sign. They span 0.49 eV, or 61% of r²SCAN+rVV10's value.", "lower_product_from_another_start": {"about": "So in r²SCAN+rVV10 the whole adsorbate is at best metastable. The barrier to this wasn't calculated and may be high, and other products may lie lower.", "binding": "It is split into OH (bonded to the surface's Mo) and H (bonded to the surface's Mo). Within the adsorbate 1 O–H bond opened.", "energy_from_the_same_zero_eV": {"r²SCAN+rVV10": -2.35, "rev-vdW-DF2": -2.1, "vdW-DF2": -1.84, "RPBE": -1.46}}, "log10_of_the_desorption_rate_per_s": {"about": "Only an estimate, which takes the binding energy for the barrier. Its prefactor of 1e15 per second is assumed, and could be off by two or three powers of ten. Each 0.1 eV of error in the energy is about another, and r²SCAN+rVV10 mostly binds too strongly, so the true rate is probably higher, and may lie outside the range. A reaction may come first.", "150 °C": {"r²SCAN+rVV10": 5, "range_over_the_functionals": [5, 11]}, "300 °C": {"r²SCAN+rVV10": 8, "range_over_the_functionals": [8, 12]}}, "in_r²SCAN+rVV10": {"geometry": {"about": "A bond here is a distance within 0.4 Å of the sum of two covalent radii, or 0.3 Å with H.", "binding": "Its O is bonded to 1 Mo of the surface.", "bonds_to_the_surface": {"adsorbate O (which had bonds to 2 H) to surface Mo": {"ang": [2.29], "bond_index_ICOBI": [0.25]}}, "height_of_its_lowest_O_over_the_outermost_Mo_ang": 2.38, "its_most_changed_bonds_free_and_adsorbed_ang": {"O–H": [[0.96, 0.968], [0.96, 0.968]]}, "angles_free_and_adsorbed_deg": {"at its bonded O": [[104.4], [107.1]]}, "largest_move_in_the_slab_but_for_H_ang": {"Mo": 0.1}, "shortest_distance_to_its_periodic_images_ang": 10.05}, "parts_of_the_energy_eV": {"straining_the_slab": 0.06, "straining_the_adsorbate": 0.01, "joining_the_two_in_those_shapes": -0.87}, "rVV10's_term_within_the_whole_eV": -0.14, "bader_charges_e": {"net_on_the_adsorbate's_atoms": -0.01, "at_its_closest_bonds_before_and_after": {"adsorbate O (which had bonds to 2 H)": [-1.14, -1.21], "surface Mo": [-0.07, 0.17]}}, "dipole_of_the_free_adsorbate_debye": 1.84, "work_function_clean_and_covered_eV": [4.74, 4.23], "d_band_centre_of_the_clean_site_from_the_fermi_level_eV": {"Mo": -0.22}, "vibrations": {"about": "Harmonic and unscaled. The slab is fixed but for atoms bonded to the adsorbate (unless 6.5 or more times as heavy as their partner), so some modes are partly the slab's. The zero-point change is with all of it fixed. The adsorbed list has only modes with over 12% of their kinetic energy on the adsorbate. Modes against the surface are rough, and those under 100 cm⁻¹ aren't listed.", "free_per_cm": [3914, 3808, 1639], "adsorbed_per_cm": [3763, 3656, 1571, 524, 423, 292, 164, 143, 137], "change_of_zero_point_energy_on_adsorption_eV": 0.07}, "other_relaxed_structures": [{"binding": "Its O is bonded to 2 Mo of the surface.", "closest_bonds": ["adsorbate O (which had bonds to 2 H) to surface Mo, 2.41 Å", "adsorbate O (which had bonds to 2 H) to surface Mo, 2.41 Å"], "energy_from_the_same_zero_eV": -0.74}], "structure": {"about": "In Å, from the slab's nearest atom, with z along the outward normal.", "cell_ang": [[10.891, 0.0, 0.0], [-3.63, 10.268, 0.0], [0.0, 0.0, 24.0]], "adsorbate": ["O 0.03 -0.03 2.29", "H 0.07 0.89 2.60", "H -0.81 -0.40 2.60"], "nearest_atoms_of_the_slab": ["Mo 0.00 0.00 0.00", "Mo -0.91 2.58 -0.12", "Mo -2.74 0.00 -0.12", "Mo 0.90 -2.58 -0.11", "Mo 2.73 0.01 -0.11", "Mo -1.83 -2.58 -0.10", "Mo 1.82 2.59 -0.10", "Mo -0.91 -1.28 -2.23", "Mo 0.91 1.28 -2.23", "Mo -3.63 2.57 -0.10"]}}, "as_the_other_functionals_relaxed_it": {"rev-vdW-DF2": {"lattice_longer_by_percent": 0.1, "bond_from_its_O_to_Mo_ang": 2.3}, "vdW-DF2": {"lattice_longer_by_percent": 2.7, "bond_from_its_O_to_Mo_ang": 2.41}, "RPBE": {"lattice_longer_by_percent": 1.0, "bond_from_its_O_to_Mo_ang": 2.4}}, "orbital_levels_from_the_vacuum_eV": {"about": "An empty level within 1.2 eV of the vacuum is left out.", "r²SCAN+rVV10": {"free_adsorbate": {"highest_filled": -7.59}}}, "runs_below": "They are those on the slab with its adsorbate, and any that ran out of memory. The references' had like inputs, and are left out with their warnings. The first steps were stopped after six on purpose, which the DFT code can call a failure.", "run_times": ["relaxations with a learned potential, and not DFT, 2 runs (67 atoms): 1 to 22 s each on one shared H100.", "anneals by molecular dynamics, and relaxations with a learned potential, and not DFT (67 atoms): 38 s on one shared H100.", "search for poses with the learned potential PET-MAD-S 1.6.0 and D3 (67 atoms): 383 s on 16 vCPUs (AMD EPYC).", "r²SCAN+rVV10 first steps from several poses in the DFT code, 3 runs (67 atoms): 464 to 973 s each on 8 vCPUs (AMD EPYC).", "r²SCAN+rVV10 relaxation, 2 runs (67 atoms): 368 s each on 8 vCPUs (AMD EPYC).", "r²SCAN+rVV10 forces at displaced structures, for vibrations, in the DFT code (67 atoms): 2,438 s on 8 vCPUs (AMD EPYC).", "r²SCAN+rVV10 single point, 3 runs (67 atoms): 228 to 569 s each on 8 vCPUs (AMD EPYC).", "rev-vdW-DF2 relaxation, 2 runs (67 atoms): 142 to 210 s each on 8 vCPUs (AMD EPYC).", "rev-vdW-DF2 single point, 2 runs (67 atoms): 62 to 67 s each on 8 vCPUs (AMD EPYC).", "vdW-DF2 relaxation, 2 runs (67 atoms): 196 to 338 s each on 8 vCPUs (AMD EPYC).", "vdW-DF2 single point, 2 runs (67 atoms): 90 to 100 s each on 8 vCPUs (AMD EPYC).", "RPBE relaxation, 2 runs (67 atoms): 142 to 271 s each on 8 vCPUs (AMD EPYC).", "RPBE single point, 2 runs (67 atoms): 61 s each on 8 vCPUs (AMD EPYC)."]}